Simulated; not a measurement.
{"formula": "Cs2TiP4O13", "space_group": "P-1", "property": "band gap under pressure", "method": {"name": "r²SCAN, from cells of slightly less and more volume with the shape and atoms relaxed, at 0 K", "program": "dft", "known_error": "In our tests of r²SCAN on nine mostly stiff crystals without moments, the gap's dE/d ln V was on average 1.0 eV from the measured one and its dE/dP 7 meV per GPa, though a soft crystal's error per GPa can be many times that."}, "notes": ["The remaining notes are on the crystal's structure and ground state.", "In a wide-gap oxide of Ti, V, Nb, Ta, Mo or W, the gap in r²SCAN is typically 0 to 15% below the measured edge of absorption, by our tests."], "values": {"gap_slope_with_pressure_meV_per_GPa": 61.5, "gap_slope_with_log_volume_eV": -1.53, "least_direct_gap_slope_with_log_volume_eV": -1.6, "hydrostatic_bulk_modulus_GPa": 24.9}, "structure": {"cell": {"a": 5.151, "b": 8.012, "c": 15.839, "alpha": 84.51, "beta": 84.09, "gamma": 80.34}, "sites": [["Cs", "2i", 0.1771, 0.2449, 0.4886], ["Cs", "2i", 0.231, 0.1977, 0.9702], ["Ti", "2i", 0.0543, 0.4363, 0.2398], ["P", "2i", 0.1663, 0.9114, 0.695], ["P", "2i", 0.1845, 0.8207, 0.2134], ["P", "2i", 0.3768, 0.7272, 0.8511], ["P", "2i", 0.4793, 0.5939, 0.3367], ["O", "2i", 0.0134, 0.0981, 0.711], ["O", "2i", 0.0387, 0.2078, 0.2917], ["O", "2i", 0.0644, 0.6692, 0.1925], ["O", "2i", 0.2118, 0.5925, 0.8328], ["O", "2i", 0.2245, 0.4735, 0.673], ["O", "2i", 0.2386, 0.9429, 0.1413], ["O", "2i", 0.2887, 0.8091, 0.9312], ["O", "2i", 0.3133, 0.9209, 0.6106], ["O", "2i", 0.3223, 0.4602, 0.3117], ["O", "2i", 0.3296, 0.3507, 0.1544], ["O", "2i", 0.3513, 0.8688, 0.7706], ["O", "2i", 0.38, 0.66, 0.4199], ["O", "2i", 0.4423, 0.7462, 0.2601]], "relaxed_in": "r²SCAN", "starting_structure": "a measured one from the Crystallography Open Database"}, "ground_state": {"method": "r²SCAN", "program": "dft", "energy_above_hull_meV_per_atom": 0, "band_gap_eV": 3.26, "magnetic_order": "none"}, "notes_on_the_results": {"notes": ["With 2% less and more volume (steps of 0.02 in ln V), and the shape and atoms relaxed, the pressure changes by +0.53 and −0.47 GPa, which is a bulk modulus of 24.9 GPa. Each 1% of volume changes a by 0.18%, b by 0.36% and c by 0.45%, and the angles too.", "The r²SCAN gap changes by +27 meV when squeezed and by −34 meV when stretched, so dE/d ln V is −1.53 eV and dE/dP is 61.5 meV per GPa.", "The least direct gap changes by +31 meV when squeezed and by −33 meV when stretched, so its dE/d ln V is −1.60 eV and its dE/dP is 64.3 meV per GPa."]}, "run_times": {"this_property": ["r²SCAN relaxation in a fixed cell, 11 runs (40 atoms, 80 k-points): from 95 s (4 steps) to 5.6 min (7 steps) on 16 vCPUs (Intel Xeon), summing to 34 min.", "r²SCAN single point with band energies, 3 runs (40 atoms, 18 k-points, bands at 35 k-points): 27 to 31 s each on 16 vCPUs (Intel Xeon), summing to 87 s.", "Together these used 9.4 vCPU-hours."]}}